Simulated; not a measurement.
{"title": "HF splitting its H–F bond, from starts over ZrF₃ and O, on bare monoclinic ZrO₂(001) (after 3 HF)", "sort": "a cation's further halogenation", "process": "chemical etching, by neutral molecules or atoms in a vacuum, with no ions, light or solvent", "equation": "*ZrF₃ + HF(g) → *ZrF₃–F + H (on 1 F)", "notation": "A star marks an atom that is bound to the rest of the solid, a dot a dangling bond, and (g) one molecule or atom in the gas. A cation is written with every halogen that touches it, shared ones included, and without its other anions, so that isn't its valence.", "surface": "bare monoclinic ZrO₂(001). The surface had already been through *Zr + *O + HF(g) → *Zr–F + *O–H. Then came *ZrF + *O + HF(g) → *ZrF–F + *O–H. Then came *ZrF₂ + *O + HF(g) → *ZrF₂–F + *O–H. Each earlier step gave the lowest such product that a search found, whatever its barrier.", "molecules": ["HF, hydrogen fluoride"], "series": [{"series": "A molecule parts over two of the surface's atoms (the etchant: HF; the proton's relay: none; the earlier steps: 3 × HF on one cation; the atoms to which its halves are drawn: a cation and O)", "what_changes": "the surface and its site", "here": "bare monoclinic ZrO₂(001); Zr and O"}, {"series": "A molecule parts over two of the surface's atoms (the etchant: HF; the proton's relay: none; the surface: bare monoclinic ZrO₂(001); the atoms to which its halves are drawn: Zr and O; the earlier steps' gas: HF)", "what_changes": "the number of earlier steps on that atom", "here": "3"}, {"series": "A molecule parts over two of the surface's atoms (the etchant: HX; the proton's relay: none; the surface: bare monoclinic ZrO₂(001); the earlier steps: 3 × HX on one Zr; the atoms to which its halves are drawn: Zr and O)", "what_changes": "the halogen X", "here": "F"}], "method": {"slab": "The slab was cut from the bulk crystal, with 4 trilayers, of which the lowest is held. Its back is bare and relaxed. For this record DFT relaxed all but the 24 held atoms of the slab's 102 (Zr₃₂H₃O₆₄F₃), in a periodic cell of 10.26 by 10.46 Å at 90° (1.07 nm²) that is 27.5 Å high. The cell's sides and the held atoms' places were set beforehand, with our DFT code, another plane-wave PAW code.", "dft": "Plane-wave PAW DFT in VASP 6.6.1, with a cutoff of 500 eV, the Γ point alone, Gaussian smearing of 0.01 eV and a dipole correction. Each gas is one molecule in a box, at the same cutoff. The PAW datasets are VASP's F_GW_new, H_GW, O_GW_new and Zr_sv_GW, whose projectors are applied in real space on slabs. Structures were converged on r²SCAN+rVV10's own forces, to 0.03 eV/Å unless a doubt says otherwise, by our optimiser, in which a learned potential only chooses the next point. Each energy is then a single point from a fresh start, with its total moment held at a whole number. Where a closed shell on a slab had orbitals that polarise easily, or a narrow gap, a start with opposed moments was tried too, and a triplet if that won, if the gap was narrow or, in r²SCAN+rVV10, if one atom had filled and empty levels close together. A molecule with a small gap was tried at other total moments. Other methods began from r²SCAN+rVV10's moments, and on a slab kept an open shell's total. The lowest state is given, and that search can miss a lower one. The values in HSE06-D3(BJ), rev-vdW-DF2 and RPBE are such single points on r²SCAN+rVV10's structures, and not those methods' own minima or saddles. RPBE has no dispersion term, so can put a state that dispersion binds, as it does a large adsorbed molecule, far too high. Short launches in RPBE start each run, seed its spins, and print the charges of r²SCAN+rVV10's orbitals, which they then hold still. Their energies and forces, of which VASP can warn, aren't used. HSE06's exact exchange is on VASP's coarser grid (PRECFOCK = Fast), which by an estimate puts about 1% of such cases off by 0.02 to 0.05 eV, or over 10% of a small value.", "search": "Paths were searched with the potential PET-MAD (PET-MAD-S 1.6, learned from r²SCAN without spin), with D3(BJ) added. From 3 choices of reacting atoms it relaxed 112 poses with the bonds half made, tried to climb from 20 of them to saddles, and drove the bonds from 10 other starts, and found 5 paths, repeats included. 2 of the lowest paths were then tried in DFT. The record gives one that runs downhill from the gas if there is one, and otherwise the lowest, preferring those without side reactions. Each saddle has a negative curvature in DFT, and was followed down on both sides. A lower path, or another reaction altogether, may exist. Any barrier between the gas and the path's start wasn't searched for in DFT. Beside those counts, a second search from 40 new starts, with another learned potential, offered DFT one further path. The path that is given came from it.", "zero_point_terms": "They are harmonic, from the vibrations of 6 atoms at and around the reacting bonds, with all the others held. DFT's are from central differences of 0.03 Å, which soften the turning of an X–H, so that a free H₂'s or HF's reads up to about 200i cm⁻¹. "}, "known_errors": ["This sort of step hasn't been checked against measurements. Where 17 saddles from the same search were set against experiments, mostly for small molecules on silicon and metals, r²SCAN+rVV10's energy from the gas was off by 0.38 eV on average (70% of their mean size), and too low in 16. These checks, and any counts of repeated searches, are from calculations in our DFT code, another code. The quickest 26 of 28 steps that were searched afresh in both codes had the same sort of outcome, though in one a search found only a part of the path. Their r²SCAN+rVV10 barriers and other energies differed by a mean 0.018 eV (under 2%), and by at most 0.05 eV but for two reaction energies (0.13 and 0.28 eV), whose searches probably found different products. The other 2 weren't compared.", "In a random 44 steps with a whole barrier, a harder search from another seed moved that by a mean 0.04 eV (3%), and lowered no highest saddle by over 0.05 eV, but in two it found only a barrier 0.3 or 0.5 eV (5 or 48%) higher. Of eight with a partial or stray path, it lowered one by 1.05 eV (75% of those barriers' mean). Of 11 with no barrier, it gave a saddle in one. ", "Energies are electronic ones, extrapolated to no smearing, with no zero-point, thermal or entropy terms and no spin–orbit coupling. They hold for this slab and coverage, and the slab's size wasn't varied for this case.", "A surface that earlier steps prepared may not be in its lowest form. "], "doubts": ["Some of these results are doubtful; see the notes after them."], "reacting_bonds": {"mechanism_searched": "The molecule's F goes to Zr. Its H is drawn towards O, but may end elsewhere.", "site_and_mechanism": "over two bonded atoms", "bonds_to_form": ["Zr85–F103"], "bonds_to_break": ["F103–H104"], "pairs_that_the_search_drew_together": ["O77–H104"], "bonds_free_to_break_or_stay": ["Zr85–O77"]}, "outcome": "One saddle was found on the path. The reacting atom loses a halogen on the way, so the path doesn't end in the named product.", "values": [{"quantity": "barrier, on a path to another product", "definition": "The energy of the saddle less that of the path's start.", "eV": {"r²SCAN+rVV10": 0.63, "HSE06-D3(BJ)": 0.78, "rev-vdW-DF2": 0.71, "RPBE": 0.92}}, {"quantity": "saddle's energy from the gas, on a path to another product", "definition": "The energy of the saddle less that of the reactants apart. It's negative where the saddle lies below the gas's level.", "eV": {"r²SCAN+rVV10": -0.04, "HSE06-D3(BJ)": 0.14, "rev-vdW-DF2": 0.1, "RPBE": 0.54}}, {"quantity": "reverse barrier, with further reactions", "definition": "The energy of the saddle less that of the path's end. It isn't that of the equation as written, since other bonds have changed too (in the path's end, Zr85–F101 parted).", "eV": {"r²SCAN+rVV10": 0.42, "HSE06-D3(BJ)": 0.52, "rev-vdW-DF2": 0.42, "RPBE": 0.43}}, {"quantity": "adsorption energy", "definition": "The energy of the path's start less that of the reactants apart. It's negative where the gas binds, before it reacts. Only places near the reacting sites were searched.", "eV": {"r²SCAN+rVV10": -0.67, "HSE06-D3(BJ)": -0.63, "rev-vdW-DF2": -0.61, "RPBE": -0.38}}, {"quantity": "reaction energy, with further reactions", "definition": "The energy of the path's end less that of the reactants apart. It's negative where the step releases energy. The product is the minimum in which this path ends, and may not be the lowest. It isn't that of the equation as written, since other bonds have changed too (in the path's end, Zr85–F101 parted).", "eV": {"r²SCAN+rVV10": -0.46, "HSE06-D3(BJ)": -0.37, "rev-vdW-DF2": -0.32, "RPBE": 0.1}}, {"quantity": "reaction energy to the lowest product found"}], "notes": ["No rate is given, since the barrier or the vibrations that were calculated don't support one."], "states": {"about": "All of these are r²SCAN+rVV10's, unless a key names another method. An atom's number is its place in the cell, and a bonded neighbour is any atom within about 1.3 times the sum of the covalent radii, which at a saddle can be a mere contact. Energies count from the surface before the step, with any arriving gas far away. An imaginary wavenumber is from DFT's curvature along a direction that the optimiser's model gave, so its size is roughly a lower limit. Stiff vibrations are the harmonic ones above 1300 cm⁻¹, of the atoms around the reacting bonds alone. A slab's gap and edges are those of the whole thin slab at its k-points, surface states and underside included, so they aren't the material's own. Where a molecule has no bound empty level, its LUMO is a state of its box. The dipole is the whole cell's, and is positive where its positive end is on top. Bader's charges are from VASP's smooth valence density, in basins that critic2 found, and in tests lay up to 0.23 e from those of our DFT code (about 6% of Si's, and 10% of H's). ", "in_order": [{"state": "the surface before the step", "is": "a minimum", "lengths_Å": {"Zr85–O77": 2.02}, "bonded_neighbours_Å": {"O77": "Zr85 2.02, Zr83 2.04, Zr61 2.20", "Zr85": "F101 1.97, F99 2.14, F97 2.15, O77 2.02, O74 2.17, O93 2.19, O69 2.32"}, "bader_charges_e": {"O77": -1.31, "Zr85": 2.77}, "gap_eV": {"r²SCAN+rVV10": 3.99, "HSE06-D3(BJ)": 5.07}, "band_edges_from_the_vacuum_eV": {"r²SCAN+rVV10": {"highest_filled": -7.24, "lowest_empty": -3.25}, "HSE06-D3(BJ)": {"highest_filled": -7.99, "lowest_empty": -2.92}}, "dipole_e_Å": 0.07}, {"state": "the arriving gas", "is": "a molecule of HF", "lengths_Å": {"F103–H104": 0.92}, "stiff_vibrations_per_cm": [4055], "bonded_neighbours_Å": {"F103": "H104 0.92", "H104": "F103 0.92"}, "bader_charges_e": {"F103": -0.77, "H104": 0.77}, "homo_lumo_gap_eV": {"r²SCAN+rVV10": 9.72, "HSE06-D3(BJ)": 10.73}}, {"state": "the path's start", "is": "a minimum", "energy_eV": -0.67, "lengths_Å": {"Zr85–F103": 3.74, "F103–H104": 0.96, "O77–H104": 3.82, "Zr85–O77": 2.01}, "stiff_vibrations_per_cm": [3190], "bonded_neighbours_Å": {"O77": "Zr85 2.01, Zr83 2.04, Zr61 2.20", "Zr85": "O77 2.01, O74 2.14, O93 2.16, O69 2.29, F101 2.05, F99 2.13, F97 2.15", "F103": "H104 0.96", "H104": "F103 0.96"}, "bader_charges_e": {"O77": -1.31, "Zr85": 2.77, "F103": -0.79, "H104": 0.78, "sum over the atoms from the gas": -0.02}, "gap_eV": {"r²SCAN+rVV10": 3.99, "HSE06-D3(BJ)": 5.07}, "dipole_e_Å": -0.17}, {"state": "the saddle", "is": "a saddle", "energy_eV": -0.04, "lengths_Å": {"Zr85–F103": 2.49, "F103–H104": 1.01, "O77–H104": 3.31, "Zr85–O77": 2.01}, "angles_deg": {"H104–F103–Zr85": 83, "O77–Zr85–F103": 114}, "stiff_vibrations_per_cm": [2485], "bonded_neighbours_Å": {"O77": "Zr85 2.01, Zr83 2.06, Zr61 2.16", "Zr85": "O77 2.01, O74 2.09, O93 2.16, O69 2.27, F97 2.08, F99 2.16, F103 2.49, F101 2.62", "F103": "H104 1.01, Zr85 2.49", "H104": "F103 1.01"}, "bader_charges_e": {"O77": -1.29, "Zr85": 2.76, "F103": -0.8, "H104": 0.77, "sum over the atoms from the gas": -0.03}, "gap_eV": {"r²SCAN+rVV10": 3.99, "HSE06-D3(BJ)": 5.06}, "dipole_e_Å": 0.13, "other_bonds_since_the_reactants": "Zr83–F101 formed, and Zr85–F101 parted"}, {"state": "the path's end", "is": "a minimum", "energy_eV": -0.46, "lengths_Å": {"Zr85–F103": 2.09, "F103–H104": 1.31, "O77–H104": 2.81, "Zr85–O77": 2.01}, "stiff_vibrations_per_cm": [2463], "bonded_neighbours_Å": {"O77": "Zr85 2.01, Zr83 2.04, Zr61 2.28", "Zr85": "O77 2.01, O74 2.11, O93 2.19, O69 2.25, F103 2.09, F97 2.12, F99 2.12", "F103": "Zr85 2.09", "H104": "F101 1.00"}, "bader_charges_e": {"O77": -1.31, "Zr85": 2.77, "F103": -0.76, "H104": 0.77, "sum over the atoms from the gas": 0.01}, "gap_eV": {"r²SCAN+rVV10": 3.99, "HSE06-D3(BJ)": 5.07}, "dipole_e_Å": 0.08, "other_bonds_since_the_reactants": "Zr83–F101 and F101–H104 formed, and Zr85–F101 parted"}]}, "structures": {"about": "Positions in Å of the reacting groups and the atoms that hold them, with the vacuum along +z. The minima and saddles are r²SCAN+rVV10's. The slab is periodic in its plane, so two bonded atoms may be printed a cell apart.", "the path's start": "Zr61 4.35 2.36 12.52; O69 2.82 1.26 13.50; O74 3.31 -1.28 13.83; O77 5.25 1.48 14.33; Zr83 6.66 2.83 14.90; Zr85 3.94 0.23 15.22; O93 2.60 1.69 16.09; F97 5.32 -1.38 15.54; F99 2.76 -1.15 16.34; F101 4.93 0.69 16.94; F103 3.63 2.05 18.47; H104 4.30 1.52 18.03", "the saddle": "Zr61 4.36 2.35 12.50; O69 2.83 1.28 13.51; O74 3.32 -1.24 13.84; O77 5.26 1.40 14.23; Zr83 6.60 2.75 15.01; Zr85 3.93 0.23 15.20; O93 2.64 1.71 16.09; F97 5.39 -1.18 15.63; F99 2.75 -1.22 16.28; F101 5.56 1.68 16.66; F103 4.16 0.25 17.68; H104 4.88 0.94 17.48", "the path's end": "Zr61 4.37 2.37 12.56; O69 2.85 1.25 13.52; O74 3.29 -1.28 13.82; O77 5.24 1.51 14.48; Zr83 6.64 2.87 15.06; Zr85 3.90 0.19 15.20; O93 2.59 1.68 16.10; F97 5.36 -1.31 15.52; F99 2.74 -1.19 16.32; F101 5.91 2.39 17.24; F103 4.62 0.48 17.14; H104 5.38 1.54 17.29"}, "notes_on_the_results": {"doubts": ["By the path's end, Zr85–F101 parted too. The search didn't ask for that, and the energies include it."]}, "run_times": ["search for the lowest product with the learned potential PET-MAD and D3(BJ), 4 runs (98 to 104 atoms): 405 to 493 s each on 16 vCPUs (AMD EPYC, Intel Xeon).", "r²SCAN+rVV10 relaxation in VASP, with the learned potential PET-MAD choosing the steps, 11 runs (96 to 104 atoms): 232 to 1,022 s each on 32 vCPUs (AMD EPYC, Intel Xeon).", "r²SCAN+rVV10 single point in VASP, after a rough start in RPBE, 14 runs (96 to 104 atoms): 194 to 426 s each on 32 vCPUs (AMD EPYC, Intel Xeon).", "r²SCAN+rVV10 relaxation of a molecule in VASP, with the learned potential PET-MAD choosing the steps (2 atoms): 112 s on 8 vCPUs (AMD EPYC).", "r²SCAN+rVV10 single point of a molecule in VASP, after a rough start in RPBE (2 atoms): 94 s on 8 vCPUs (AMD EPYC).", "relaxations with the learned potential PET-MAD and D3(BJ) (102 atoms): 304 s on 8 vCPUs (AMD EPYC).", "search for the step's paths with the learned potential PET-MAD and D3(BJ) (104 atoms): 3,121 s on 16 vCPUs (AMD EPYC).", "starts for a second search with the learned potential PET-MAD and D3(BJ) (104 atoms): 324 s on 8 vCPUs (Intel Xeon).", "searches for saddles and their ends with a learned potential, and not DFT (104 atoms): 141 s on one shared H100.", "single points on a second search's paths with the learned potential PET-MAD and D3(BJ) (104 atoms): 48 s on 4 vCPUs (AMD EPYC).", "r²SCAN+rVV10 search for saddles and their ends in VASP, with the learned potential PET-MAD choosing the steps (104 atoms): 4,151 s on 32 vCPUs (AMD EPYC).", "rev-vdW-DF2 single point in VASP, after a rough start in RPBE, 5 runs (102 to 104 atoms): 221 to 275 s each on 16 vCPUs (AMD EPYC, Intel Xeon).", "RPBE single point in VASP, after a rough start in RPBE, 5 runs (102 to 104 atoms): 167 to 229 s each on 16 vCPUs (AMD EPYC).", "HSE06-D3(BJ) single point in VASP, after a rough start in RPBE, 5 runs (102 to 104 atoms): 570 to 1,048 s each on 32 vCPUs (AMD EPYC, Intel Xeon).", "rev-vdW-DF2 single point of a molecule in VASP, after a rough start in RPBE (2 atoms): 34 s on 8 vCPUs (AMD EPYC).", "RPBE single point of a molecule in VASP, after a rough start in RPBE (2 atoms): 20 s on 8 vCPUs (AMD EPYC).", "HSE06-D3(BJ) single point of a molecule in VASP, after a rough start in RPBE (2 atoms): 30 s on 8 vCPUs (AMD EPYC).", "r²SCAN+rVV10 force constants by finite differences in VASP, 4 runs (102 to 104 atoms): 1,580 to 7,013 s each on 32 vCPUs (AMD EPYC, Intel Xeon).", "r²SCAN+rVV10 force constants by finite differences in VASP (2 atoms): 263 s on 8 vCPUs (AMD EPYC)."]}